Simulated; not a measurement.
{"formula": "SrBiGaO5", "space_group": "C2/c", "property": "Bader charges", "method": {"name": "r²SCAN, with Bader's analysis of the density", "program": "our DFT code", "known_error": "In our tests on over 100 crystals, our DFT code's and VASP's mean charges of an element differed by 0.01 e in the median, and by about 0.3 e at most, in perchlorates, where our DFT code's match a calculation with all the electrons."}, "notes": ["Sites are numbered by element in the order of the structure's list, and are given only where an element's atoms differ by 0.05 e or more.", "A Bader charge is not an oxidation state: in a salt it's usually smaller, and in an alloy it also counts how the atoms share the space.", "Our own script averages the atoms' charges, and gives any maximum of the density on a bond between two like atoms of a non-metal or metalloid to those atoms.", "The values leave out spin–orbit coupling.", "The remaining notes are on the crystal's structure and ground state.", "The gap in r²SCAN is typically 20 to 30% too narrow, by our tests."], "values": {"mean_charges_e": {"Sr": 1.67, "Bi": 2.66, "Ga": 1.93, "O": -1.25}, "charges_of_unlike_sites_e": {"O1": -1.17, "O2": -1.27, "O3": -1.27}, "mean_basin_volumes_Å3": {"Sr": 17.1, "Bi": 12.4, "Ga": 9.2, "O": 15.4}}, "structure": {"cell": {"a": 7.015, "b": 9.51, "c": 7.6, "beta": 114.2}, "sites": [["Sr", "4e", 0, 0.3388, 0.25], ["Bi", "4a", 0, 0, 0], ["Ga", "4e", 0, 0.6887, 0.25], ["O", "4e", 0, 0.083, 0.25], ["O", "8f", 0.1067, 0.2041, 0.6089], ["O", "8f", 0.1869, 0.4383, 0.9207]], "relaxed_in": "r²SCAN", "starting_structure": "a calculated one from the Alexandria database"}, "ground_state": {"method": "r²SCAN", "program": "our DFT code", "energy_above_hull_meV_per_atom": 10, "magnetic_order": "none"}, "run_times": {"this_property": ["Our DFT code, r²SCAN single point with Bader charges (16 atoms, 180 k-points): 12 s on 16 vCPUs (AMD EPYC)."]}}